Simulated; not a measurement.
{"material": "amorphous Ge₀.₉Ca₀.₁O₁.₉ on Si₃Ge", "family": "amorphous insulators on silicon, germanium and other cubic channels", "design": {"channel": "Si3Ge", "host": "Ge", "guest": "Ca", "share": 0.1, "nitrogen": 0}, "what": "one periodic stack of amorphous Ge₀.₉Ca₀.₁O₁.₉ and Si₃Ge(001), with two interfaces", "formula": "Ca4Ge64O100Si64", "method": "A stack is periodic, with two abrupt interfaces on Si₃Ge(001), and has no native oxide, interlayer, hydrogen or fixed charge. The insulator has just enough extra anions to take the electrons of the faces' cut bonds. The channel is an unstrained, ordered cell of eight atoms, and not a random alloy. The insulator was melted and quenched between the faces by the learned potential PET-MAD, with every mass set to 25 u, under restraints that keep the channel whole, its back bonds free of anions, the anions apart and the film unpolarised. Then r²SCAN relaxed it for up to about eight steps at one k-point, with the channel's inner planes held, and lined up the two sides by the potentials at their atoms. The insulator's edges are medians over 6 cells of the glass alone, which PET-MAD quenched and r²SCAN relaxed. They are from PBE0 with 1/ε∞ of exact exchange, in one snapshot of PET-MAD's zero-point and 300 K vibrations. The channel's edges are HSE06's at r²SCAN's lattice, with the valence edge raised as spin–orbit coupling raises r²SCAN's. The code is our DFT code, but for the channel's lattice and spin–orbit shift and the glass's ε∞, which are VASP's.", "check_against_measurements": {"summary": "This method failed its check, against internal photoemission from one group on 12 channels and photoemission from seven groups on silicon. Between channels, a change in the insulator's conduction edge over the channel's valence edge was 0.68 eV off (root mean square), where 0.5 was allowed and predicting no change gives 0.70. A change of insulator was 0.69 eV off for electrons, against 0.64, and 0.87 for holes, against 0.92. Without silica, both were about twice as far off as predicting no change. Against internal photoemission, the conduction edges of insulators other than silica lay 0.5 eV too low on silicon, on average, and 0.5 eV too high on germanium. Barriers for holes were 0.7 eV too high on average, and Al₂O₃'s and HfO₂'s on silicon 0.9 to 2.3 eV too high. Nine of the alloy channels weren't compared, SiGe among them. The channel's gap, which the barrier for electrons subtracts, is unchecked, as are the density, the permittivity and the bonds.", "properties": {}}, "caveats": ["The potential feels no long-range field, and it sets where the ions near the interface end up, and so the interface's dipole. Melting eight pairs again in r²SCAN moved their mean barriers by up to 0.7 eV, and the standard errors leave that out.", "A stack has a gap if r²SCAN gives it over 0.3 eV at its one k-point. The others are averaged in, and the mean is unsound if they are the majority.", "By our own rule, a cell is partly crystallised if its cations' strongest Bragg peak is over half a perfect crystal's. Glassy ones have 0.15 to 0.4 of it, and some lie between.", "The hybrid's gaps of these glasses can miss those of real films by about 2 eV either way. Silica's is 9.9 eV against a measured 8.9 (Afanas'ev and Stesmans, 2000)."], "this_stack": {"electron_barrier_ev": 1.496, "hole_barrier_ev": 3.977, "r2scan_gap_at_one_k_point_ev": 0.826}, "mean_of_all_stacks": {"electron_barrier_ev": null, "hole_barrier_ev": null, "percent_with_a_gap": 30.0}, "partly_crystallised": false, "strongest_bragg_peak_of_the_cations": 0.162, "mean_atom_of_the_channel_faces": {"bonds_to_insulator_anions": 2.188, "bonds_to_insulator_cations": 0.0, "bonds_along_the_face": 0.0, "share_with_under_four_bonds": 0.0}, "largest_force_left_ev_angstrom": 0.21, "quench_ps": 14.4, "structure_from_learned_potential": {"lattice_angstrom": [[10.99, 0.0, 0.0], [0.0, 10.99, 0.0], [0.0, 0.0, 32.675]], "sites_fractional": [["Si", 0.986, 0.9673, 0.4337], ["Si", 0.2627, 0.2725, 0.4195], ["Si", 0.0276, 0.5332, 0.43], ["Si", 0.3331, 0.7923, 0.4166], ["Si", 0.4757, 0.0385, 0.4275], ["Si", 0.7208, 0.1916, 0.4247], ["Si", 0.4777, 0.4631, 0.4165], ["Si", 0.7874, 0.7522, 0.4249], ["Ge", 0.1164, 0.3834, 0.3827], ["Si", 0.371, 0.1399, 0.376], ["Ge", 0.1414, 0.8772, 0.3867], ["Si", 0.3834, 0.6182, 0.3774], ["Ge", 0.6315, 0.3543, 0.3815], ["Si", 0.884, 0.1111, 0.3856], ["Ge", 0.6276, 0.841, 0.3811], ["Si", 0.8948, 0.6289, 0.3795], ["Si", 0.9954, 0.2474, 0.3402], ["Ge", 0.2493, 0.0035, 0.3371], ["Si", 0.0117, 0.757, 0.3379], ["Ge", 0.2447, 0.5009, 0.3367], ["Si", 0.5026, 0.2509, 0.3347], ["Ge", 0.7497, 0.997, 0.3395], ["Si", 0.4979, 0.74, 0.3341], ["Ge", 0.7551, 0.4991, 0.3398], ["Si", 0.1236, 0.1264, 0.2943], ["Si", 0.3764, 0.3736, 0.2943], ["Si", 0.1236, 0.6264, 0.2943], ["Si", 0.3764, 0.8736, 0.2943], ["Si", 0.6236, 0.1264, 0.2943], ["Si", 0.8764, 0.3736, 0.2943], ["Si", 0.6236, 0.6264, 0.2943], ["Si", 0.8764, 0.8736, 0.2943], ["Si", 0.9986, 0.0014, 0.2532], ["Si", 0.2514, 0.2486, 0.2532], ["Si", 0.9986, 0.5014, 0.2532], ["Si", 0.2514, 0.7486, 0.2532], ["Si", 0.4986, 0.0014, 0.2532], ["Si", 0.7514, 0.2486, 0.2532], ["Si", 0.4986, 0.5014, 0.2532], ["Si", 0.7514, 0.7486, 0.2532], ["Ge", 0.1236, 0.3736, 0.2111], ["Si", 0.3764, 0.1264, 0.2111], ["Ge", 0.1236, 0.8736, 0.2111], ["Si", 0.3764, 0.6264, 0.2111], ["Ge", 0.6236, 0.3736, 0.2111], ["Si", 0.8764, 0.1264, 0.2111], ["Ge", 0.6236, 0.8736, 0.2111], ["Si", 0.8764, 0.6264, 0.2111], ["Si", 0.9986, 0.2486, 0.1682], ["Ge", 0.2514, 0.0014, 0.1682], ["Si", 0.9986, 0.7486, 0.1682], ["Ge", 0.2514, 0.5014, 0.1682], ["Si", 0.4986, 0.2486, 0.1682], ["Ge", 0.7514, 0.0014, 0.1682], ["Si", 0.4986, 0.7486, 0.1682], ["Ge", 0.7514, 0.5014, 0.1682], ["Si", 0.1236, 0.1264, 0.1261], ["Si", 0.3764, 0.3736, 0.1261], ["Si", 0.1236, 0.6264, 0.1261], ["Si", 0.3764, 0.8736, 0.1261], ["Si", 0.6236, 0.1264, 0.1261], ["Si", 0.8764, 0.3736, 0.1261], ["Si", 0.6236, 0.6264, 0.1261], ["Si", 0.8764, 0.8736, 0.1261], ["Si", 0.997, 0.0044, 0.0849], ["Si", 0.2491, 0.2566, 0.0846], ["Si", 0.9927, 0.506, 0.0834], ["Si", 0.2468, 0.7564, 0.085], ["Si", 0.4917, 0.0068, 0.0868], ["Si", 0.745, 0.2609, 0.085], ["Si", 0.4924, 0.5064, 0.084], ["Si", 0.7489, 0.7532, 0.0854], ["Ge", 0.1135, 0.372, 0.0417], ["Si", 0.388, 0.1441, 0.0441], ["Ge", 0.125, 0.8835, 0.0411], ["Si", 0.373, 0.6409, 0.0428], ["Ge", 0.6171, 0.3838, 0.0405], ["Si", 0.8721, 0.1357, 0.0468], ["Ge", 0.6027, 0.8663, 0.048], ["Si", 0.876, 0.6411, 0.0406], ["Si", 0.9782, 0.1929, 0.9878], ["Ge", 0.2357, 0.049, 0.0029], ["Si", 0.0223, 0.7421, 0.998], ["Ge", 0.228, 0.5208, 0.001], ["Si", 0.5337, 0.2291, 0.9963], ["Ge", 0.7309, 0.0046, 0.011], ["Si", 0.4816, 0.7473, 0.9893], ["Ge", 0.7116, 0.5516, 0.0001], ["O", 0.3853, 0.5232, 0.8235], ["O", 0.3078, 0.8708, 0.8973], ["O", 0.0027, 0.6142, 0.8323], ["Ge", 0.7216, 0.7192, 0.7846], ["Ge", 0.7391, 0.4189, 0.5714], ["O", 0.5591, 0.6272, 0.53], ["O", 0.8466, 0.7807, 0.687], ["O", 0.891, 0.7422, 0.6079], ["O", 0.6193, 0.0786, 0.4294], ["Ge", 0.4899, 0.4358, 0.6276], ["O", 0.3102, 0.5283, 0.5035], ["O", 0.917, 0.6499, 0.5345], ["O", 0.1314, 0.7473, 0.5294], ["O", 0.457, 0.891, 0.9755], ["O", 0.436, 0.2675, 0.8251], ["O", 0.427, 0.3032, 0.606], ["O", 0.6524, 0.5657, 0.7025], ["Ge", 0.9805, 0.3067, 0.9099], ["Ge", 0.9932, 0.7412, 0.7004], ["O", 0.4735, 0.4056, 0.6798], ["Ge", 0.2814, 0.1883, 0.8116], ["Ge", 0.8355, 0.5708, 0.4961], ["O", 0.514, 0.3782, 0.5296], ["O", 0.4659, 0.7507, 0.6774], ["O", 0.6706, 0.2444, 0.8349], ["O", 0.8092, 0.5954, 0.767], ["Ge", 0.3264, 0.3919, 0.6999], ["O", 0.614, 0.6807, 0.9904], ["O", 0.3437, 0.7271, 0.5445], ["Ge", 0.6592, 0.5664, 0.9046], ["Ge", 0.2695, 0.4522, 0.7945], ["Ge", 0.9239, 0.9466, 0.9358], ["O", 0.0075, 0.5849, 0.6893], ["O", 0.8113, 0.9127, 0.9765], ["O", 0.4137, 0.0551, 0.4713], ["Ge", 0.0873, 0.6823, 0.7937], ["Ge", 0.416, 0.7205, 0.6281], ["O", 0.5086, 0.501, 0.9036], ["O", 0.5209, 0.038, 0.9053], ["O", 0.5466, 0.1072, 0.5558], ["O", 0.4413, 0.637, 0.7484], ["O", 0.0651, 0.9738, 0.9042], ["O", 0.0194, 0.9912, 0.4807], ["Ge", 0.888, 0.5188, 0.8541], ["Ge", 0.4206, 0.0232, 0.5237], ["Ge", 0.2298, 0.6673, 0.495], ["O", 0.5241, 0.1055, 0.6803], ["Ge", 0.8346, 0.2132, 0.5165], ["O", 0.5627, 0.1629, 0.7568], ["O", 0.7887, 0.8134, 0.8209], ["O", 0.6729, 0.9112, 0.662], ["O", 0.3463, 0.3878, 0.7526], ["Ca", 0.0681, 0.6543, 0.906], ["O", 0.1139, 0.6315, 0.9828], ["O", 0.2706, 0.6325, 0.8851], ["Ge", 0.0975, 0.5029, 0.655], ["Ge", 0.4657, 0.6405, 0.8007], ["O", 0.4659, 0.8873, 0.4152], ["O", 0.1213, 0.1656, 0.999], ["O", 0.2793, 0.7976, 0.6182], ["Ge", 0.6733, 0.069, 0.6688], ["O", 0.7812, 0.1122, 0.7051], ["O", 0.262, 0.2489, 0.691], ["O", 0.2421, 0.5097, 0.6777], ["O", 0.8023, 0.0603, 0.5329], ["O", 0.7375, 0.2666, 0.5574], ["O", 0.641, 0.7258, 0.8969], ["O", 0.2804, 0.116, 0.8656], ["O", 0.2822, 0.9629, 0.5426], ["Ge", 0.1119, 0.2197, 0.6755], ["Ge", 0.7259, 0.4783, 0.741], ["O", 0.9505, 0.3215, 0.9641], ["O", 0.9869, 0.4593, 0.8945], ["O", 0.123, 0.2384, 0.9131], ["O", 0.1235, 0.6184, 0.4553], ["O", 0.863, 0.1756, 0.7841], ["Ge", 0.1713, 0.0898, 0.9025], ["O", 0.536, 0.523, 0.4576], ["O", 0.7374, 0.4749, 0.5209], ["Ge", 0.829, 0.2624, 0.8275], ["O", 0.7333, 0.4813, 0.8671], ["O", 0.0893, 0.5771, 0.6066], ["O", 0.1955, 0.2058, 0.4549], ["O", 0.2771, 0.4733, 0.9509], ["O", 0.0899, 0.9065, 0.5863], ["O", 0.417, 0.7785, 0.8234], ["O", 0.7554, 0.2368, 0.4703], ["Ge", 0.9431, 0.6077, 0.5869], ["O", 0.8915, 0.4037, 0.8156], ["O", 0.6154, 0.4144, 0.7737], ["O", 0.9803, 0.2534, 0.5221], ["Ge", 0.7763, 0.7865, 0.8742], ["Ge", 0.2265, 0.8282, 0.5669], ["Ca", 0.9251, 0.876, 0.538], ["Ge", 0.7004, 0.0529, 0.5755], ["O", 0.1354, 0.0896, 0.6459], ["O", 0.8715, 0.4694, 0.5954], ["O", 0.7359, 0.5125, 0.9486], ["O", 0.099, 0.8406, 0.6766], ["O", 0.8266, 0.9227, 0.8941], ["O", 0.4072, 0.5656, 0.6147], ["O", 0.4781, 0.2818, 0.9563], ["O", 0.8725, 0.8679, 0.4367], ["Ge", 0.5562, 0.6883, 0.7149], ["Ge", 0.8673, 0.2166, 0.7319], ["O", 0.1597, 0.7863, 0.8289], ["O", 0.7035, 0.1369, 0.6209], ["O", 0.6379, 0.455, 0.6104], ["O", 0.0213, 0.198, 0.719], ["O", 0.8219, 0.3677, 0.7214], ["Ge", 0.4606, 0.2543, 0.5572], ["Ge", 0.3724, 0.5642, 0.9207], ["O", 0.9102, 0.9796, 0.6385], ["O", 0.745, 0.9011, 0.5844], ["O", 0.3441, 0.175, 0.5348], ["O", 0.6163, 0.6402, 0.8154], ["O", 0.1843, 0.5725, 0.7736], ["Ge", 0.4466, 0.0806, 0.7277], ["Ca", 0.141, 0.1357, 0.5124], ["Ge", 0.2955, 0.7719, 0.8563], ["O", 0.8855, 0.2237, 0.8768], ["O", 0.0571, 0.3492, 0.6495], ["Ge", 0.0651, 0.9487, 0.6383], ["O", 0.9981, 0.8033, 0.9531], ["O", 0.5302, 0.7862, 0.5977], ["O", 0.8686, 0.6627, 0.8889], ["O", 0.6392, 0.7928, 0.7458], ["Ge", 0.4991, 0.7644, 0.5459], ["O", 0.2014, 0.3385, 0.8228], ["Ge", 0.5654, 0.274, 0.7937], ["Ge", 0.4118, 0.9558, 0.927], ["O", 0.4056, 0.6868, 0.9518], ["O", 0.638, 0.1262, 0.9902], ["Ge", 0.8067, 0.8545, 0.6381], ["O", 0.0164, 0.7608, 0.7542], ["Ca", 0.5127, 0.2324, 0.8904], ["O", 0.7593, 0.6859, 0.4689], ["O", 0.3727, 0.3688, 0.4329], ["O", 0.2784, 0.0483, 0.9475], ["Ge", 0.4699, 0.5149, 0.5059], ["O", 0.9312, 0.0991, 0.9533], ["O", 0.3203, 0.7682, 0.4655], ["O", 0.9263, 0.4846, 0.4635], ["O", 0.5292, 0.899, 0.5203]]}, "structure_after_r2scan": {"lattice_angstrom": [[10.99, 0.0, 0.0], [0.0, 10.99, 0.0], [0.0, 0.0, 32.675]], "sites_fractional": [["Si", 0.9834, 0.968, 0.4318], ["Si", 0.2587, 0.2693, 0.4171], ["Si", 0.0189, 0.532, 0.4276], ["Si", 0.3219, 0.7899, 0.4152], ["Si", 0.4674, 0.0337, 0.4241], ["Si", 0.7127, 0.1874, 0.4219], ["Si", 0.4722, 0.4616, 0.4152], ["Si", 0.7867, 0.7523, 0.4229], ["Ge", 0.1131, 0.3843, 0.382], ["Si", 0.3663, 0.1401, 0.3735], ["Ge", 0.1365, 0.8765, 0.3861], ["Si", 0.3812, 0.6188, 0.3767], ["Ge", 0.6286, 0.3553, 0.3814], ["Si", 0.8827, 0.1127, 0.3853], ["Ge", 0.6406, 0.8412, 0.3772], ["Si", 0.8913, 0.6288, 0.3772], ["Si", 0.9945, 0.2476, 0.3394], ["Ge", 0.2469, 0.001, 0.3362], ["Si", 0.0106, 0.7575, 0.337], ["Ge", 0.2444, 0.5009, 0.3361], ["Si", 0.5021, 0.2505, 0.3342], ["Ge", 0.7537, 0.9983, 0.3385], ["Si", 0.4986, 0.7415, 0.3343], ["Ge", 0.7528, 0.4973, 0.3388], ["Si", 0.1236, 0.1264, 0.2943], ["Si", 0.3764, 0.3736, 0.2943], ["Si", 0.1236, 0.6264, 0.2943], ["Si", 0.3764, 0.8736, 0.2943], ["Si", 0.6236, 0.1264, 0.2943], ["Si", 0.8764, 0.3736, 0.2943], ["Si", 0.6236, 0.6264, 0.2943], ["Si", 0.8764, 0.8736, 0.2943], ["Si", 0.9986, 0.0014, 0.2532], ["Si", 0.2514, 0.2486, 0.2532], ["Si", 0.9986, 0.5014, 0.2532], ["Si", 0.2514, 0.7486, 0.2532], ["Si", 0.4986, 0.0014, 0.2532], ["Si", 0.7514, 0.2486, 0.2532], ["Si", 0.4986, 0.5014, 0.2532], ["Si", 0.7514, 0.7486, 0.2532], ["Ge", 0.1236, 0.3736, 0.2111], ["Si", 0.3764, 0.1264, 0.2111], ["Ge", 0.1236, 0.8736, 0.2111], ["Si", 0.3764, 0.6264, 0.2111], ["Ge", 0.6236, 0.3736, 0.2111], ["Si", 0.8764, 0.1264, 0.2111], ["Ge", 0.6236, 0.8736, 0.2111], ["Si", 0.8764, 0.6264, 0.2111], ["Si", 0.9986, 0.2486, 0.1682], ["Ge", 0.2514, 0.0014, 0.1682], ["Si", 0.9986, 0.7486, 0.1682], ["Ge", 0.2514, 0.5014, 0.1682], ["Si", 0.4986, 0.2486, 0.1682], ["Ge", 0.7514, 0.0014, 0.1682], ["Si", 0.4986, 0.7486, 0.1682], ["Ge", 0.7514, 0.5014, 0.1682], ["Si", 0.1236, 0.1264, 0.1261], ["Si", 0.3764, 0.3736, 0.1261], ["Si", 0.1236, 0.6264, 0.1261], ["Si", 0.3764, 0.8736, 0.1261], ["Si", 0.6236, 0.1264, 0.1261], ["Si", 0.8764, 0.3736, 0.1261], ["Si", 0.6236, 0.6264, 0.1261], ["Si", 0.8764, 0.8736, 0.1261], ["Si", 0.9943, 0.0035, 0.0854], ["Si", 0.2592, 0.2467, 0.0865], ["Si", 0.9926, 0.4973, 0.0814], ["Si", 0.2454, 0.7571, 0.0843], ["Si", 0.4982, 0.9989, 0.086], ["Si", 0.7421, 0.2616, 0.0854], ["Si", 0.4932, 0.5039, 0.0837], ["Si", 0.7486, 0.7523, 0.0846], ["Ge", 0.133, 0.3589, 0.0416], ["Si", 0.3922, 0.1363, 0.0437], ["Ge", 0.1186, 0.8847, 0.04], ["Si", 0.3689, 0.6351, 0.043], ["Ge", 0.6143, 0.3792, 0.039], ["Si", 0.8599, 0.1262, 0.0482], ["Ge", 0.6011, 0.8583, 0.0441], ["Si", 0.8711, 0.6347, 0.0392], ["Si", 0.9698, 0.1765, 0.9913], ["Ge", 0.2259, 0.0573, 0.0056], ["Si", 0.0187, 0.7369, 0.9984], ["Ge", 0.2295, 0.5171, 0.0012], ["Si", 0.5275, 0.2255, 0.9949], ["Ge", 0.7225, 0.0042, 0.0081], ["Si", 0.4747, 0.7412, 0.9917], ["Ge", 0.7071, 0.5452, 0.9985], ["O", 0.3597, 0.5121, 0.8229], ["O", 0.2759, 0.8699, 0.8974], ["O", 0.9992, 0.5754, 0.8284], ["Ge", 0.7031, 0.7024, 0.7847], ["Ge", 0.7225, 0.415, 0.5693], ["O", 0.5514, 0.6263, 0.5283], ["O", 0.8301, 0.7641, 0.6826], ["O", 0.8765, 0.7384, 0.6026], ["O", 0.6126, 0.0721, 0.4229], ["Ge", 0.4711, 0.4285, 0.6258], ["O", 0.3024, 0.5258, 0.501], ["O", 0.9125, 0.6399, 0.5317], ["O", 0.1223, 0.7457, 0.5274], ["O", 0.4295, 0.8861, 0.98], ["O", 0.4152, 0.2542, 0.824], ["O", 0.4064, 0.2997, 0.6024], ["O", 0.6267, 0.548, 0.7041], ["Ge", 0.9563, 0.2825, 0.9092], ["Ge", 0.9751, 0.7256, 0.6987], ["O", 0.4552, 0.3897, 0.6772], ["Ge", 0.2615, 0.1718, 0.813], ["Ge", 0.8278, 0.5644, 0.4936], ["O", 0.5048, 0.3756, 0.5277], ["O", 0.4506, 0.7367, 0.6772], ["O", 0.6494, 0.2213, 0.8351], ["O", 0.7898, 0.5778, 0.7668], ["Ge", 0.3096, 0.3784, 0.6988], ["O", 0.5996, 0.6603, 0.9834], ["O", 0.3339, 0.7246, 0.5428], ["Ge", 0.6482, 0.5543, 0.9048], ["Ge", 0.2496, 0.4387, 0.7923], ["Ge", 0.9242, 0.9338, 0.9342], ["O", 0.9889, 0.5698, 0.6865], ["O", 0.7944, 0.9245, 0.9683], ["O", 0.4156, 0.055, 0.4692], ["Ge", 0.0706, 0.6631, 0.7917], ["Ge", 0.4022, 0.7127, 0.6276], ["O", 0.495, 0.4991, 0.9019], ["O", 0.4979, 0.0127, 0.9063], ["O", 0.535, 0.1055, 0.5526], ["O", 0.4163, 0.6363, 0.7496], ["O", 0.0463, 0.9738, 0.8972], ["O", 0.0142, 0.9916, 0.4791], ["Ge", 0.8745, 0.5003, 0.8527], ["Ge", 0.4109, 0.0201, 0.5213], ["Ge", 0.2209, 0.6647, 0.4935], ["O", 0.4996, 0.0805, 0.6806], ["Ge", 0.8204, 0.2087, 0.5147], ["O", 0.5432, 0.1492, 0.7556], ["O", 0.7785, 0.7932, 0.8196], ["O", 0.6577, 0.8998, 0.6594], ["O", 0.3339, 0.3783, 0.7509], ["Ca", 0.0571, 0.6138, 0.9121], ["O", 0.1077, 0.6219, 0.9845], ["O", 0.253, 0.6269, 0.886], ["Ge", 0.081, 0.4883, 0.6531], ["Ge", 0.4408, 0.6325, 0.8022], ["O", 0.4425, 0.8872, 0.4125], ["O", 0.1136, 0.2067, 0.007], ["O", 0.2692, 0.7942, 0.6165], ["Ge", 0.6504, 0.0564, 0.6679], ["O", 0.7613, 0.0986, 0.7031], ["O", 0.2419, 0.2362, 0.691], ["O", 0.2267, 0.4943, 0.6746], ["O", 0.7897, 0.0563, 0.5319], ["O", 0.7253, 0.2622, 0.556], ["O", 0.6391, 0.713, 0.8954], ["O", 0.2708, 0.1189, 0.8689], ["O", 0.2727, 0.9605, 0.5407], ["Ge", 0.0923, 0.2072, 0.6751], ["Ge", 0.7048, 0.4613, 0.742], ["O", 0.9105, 0.2798, 0.9615], ["O", 0.9642, 0.4344, 0.8945], ["O", 0.104, 0.2295, 0.9143], ["O", 0.1149, 0.6153, 0.4534], ["O", 0.8381, 0.1557, 0.7829], ["Ge", 0.1583, 0.0821, 0.9041], ["O", 0.5293, 0.5203, 0.4566], ["O", 0.7274, 0.4696, 0.5183], ["Ge", 0.8073, 0.2396, 0.8277], ["O", 0.7182, 0.4723, 0.8653], ["O", 0.0749, 0.5647, 0.6049], ["O", 0.1907, 0.1969, 0.4513], ["O", 0.2671, 0.4734, 0.9498], ["O", 0.0795, 0.9012, 0.5848], ["O", 0.3973, 0.7682, 0.827], ["O", 0.7385, 0.2288, 0.4687], ["Ge", 0.9306, 0.6006, 0.5849], ["O", 0.8702, 0.3797, 0.8155], ["O", 0.5959, 0.3951, 0.7741], ["O", 0.966, 0.2509, 0.5183], ["Ge", 0.7747, 0.7709, 0.8734], ["Ge", 0.2166, 0.8258, 0.5653], ["Ca", 0.9155, 0.8711, 0.5361], ["Ge", 0.6858, 0.0482, 0.574], ["O", 0.1189, 0.0779, 0.6454], ["O", 0.8531, 0.4661, 0.594], ["O", 0.73, 0.4967, 0.947], ["O", 0.0808, 0.8237, 0.6739], ["O", 0.8293, 0.9065, 0.8909], ["O", 0.39, 0.5591, 0.6127], ["O", 0.4642, 0.2738, 0.955], ["O", 0.873, 0.8652, 0.4357], ["Ge", 0.5358, 0.6748, 0.7163], ["Ge", 0.8447, 0.2016, 0.7315], ["O", 0.1413, 0.7721, 0.825], ["O", 0.6786, 0.1285, 0.6201], ["O", 0.6183, 0.4489, 0.6076], ["O", 0.9978, 0.1844, 0.7172], ["O", 0.799, 0.3519, 0.7203], ["Ge", 0.4476, 0.2511, 0.5543], ["Ge", 0.364, 0.5673, 0.9209], ["O", 0.8954, 0.9697, 0.6354], ["O", 0.7285, 0.8955, 0.5818], ["O", 0.3334, 0.1731, 0.5304], ["O", 0.5933, 0.6248, 0.8138], ["O", 0.1684, 0.5579, 0.7687], ["Ge", 0.4296, 0.0563, 0.7297], ["Ca", 0.1306, 0.138, 0.51], ["Ge", 0.2683, 0.7661, 0.8572], ["O", 0.8665, 0.195, 0.8761], ["O", 0.0409, 0.3345, 0.6469], ["Ge", 0.0498, 0.9368, 0.6372], ["O", 0.9904, 0.7889, 0.9521], ["O", 0.5195, 0.7756, 0.5979], ["O", 0.8703, 0.6472, 0.8852], ["O", 0.6262, 0.7783, 0.7449], ["Ge", 0.4895, 0.7612, 0.5459], ["O", 0.1792, 0.323, 0.8187], ["Ge", 0.546, 0.2559, 0.7942], ["Ge", 0.3878, 0.9372, 0.9302], ["O", 0.3976, 0.6942, 0.9495], ["O", 0.6345, 0.1268, 0.986], ["Ge", 0.7915, 0.8454, 0.6354], ["O", 0.997, 0.7421, 0.7522], ["Ca", 0.4786, 0.2052, 0.8909], ["O", 0.7556, 0.6821, 0.466], ["O", 0.3678, 0.3658, 0.4307], ["O", 0.2578, 0.0443, 0.9497], ["Ge", 0.462, 0.5139, 0.5047], ["O", 0.9947, 0.0507, 0.9671], ["O", 0.3095, 0.7659, 0.4641], ["O", 0.9168, 0.4784, 0.46], ["O", 0.5189, 0.8952, 0.5201]]}, "definitions": "The barrier for holes is the channel's valence edge less the insulator's, and that for electrons is the insulator's conduction edge less the channel's. By our own rule, the glass's valence edge passes over one filled level for every 20 anions, which in oxides usually puts it 0.2 to 0.7 eV under the highest, and with nitrogen can put it further. Its conduction edge passes over up to as many empty levels that are spread over fewer than ten atoms.", "notes_on_the_results": {"why_null": "Most of this design's stacks have no gap, so charge can cross their interfaces and pin the line-up. The mean barriers are left null, as are those of each stack with no gap."}, "run_times": ["r²SCAN and HSE06 on the channel's crystal in our DFT code (8 atoms): 120 s on 16 vCPUs (Intel Xeon).", "melt, quench and vibrations of the glass with PET-MAD, 6 runs (116 atoms): 1,270 to 2,792 s each on 4 vCPUs (AMD EPYC, Intel Xeon).", "r²SCAN relaxation of the glass in our DFT code, 6 runs (116 atoms): 188 to 1,297 s each on 16 vCPUs (AMD EPYC, Intel Xeon).", "levels of the glass in our DFT code, once with HSE06 and twice with dielectric-dependent PBE0, 6 runs (116 atoms): 676 to 1,976 s each on 16 vCPUs (AMD EPYC, Intel Xeon).", "melt and quench of the insulator on the channel with PET-MAD, 10 runs (232 atoms): 1,147 to 1,964 s each on 16 vCPUs (AMD EPYC).", "r²SCAN relaxation of the stack in our DFT code, 10 runs (232 atoms): 251 to 409 s each on 16 vCPUs (AMD EPYC, Intel Xeon)."]}